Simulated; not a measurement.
{"formula": "BaNiF4", "space_group": "Cmc2_1", "property": "the electronic and static permittivities, Born charges and optical vibrations at Γ", "method": {"name": "the dielectric response, starting from the crystal as relaxed in r²SCAN", "program": "our DFT code", "run_in": "r²SCAN, with HSE06's ε∞", "as_run": ["Our DFT code calculated the vibrations at Γ and the Born charges in r²SCAN, from the forces and the Berry phases with atoms moved, for the relaxed crystal, in its magnetic order and averaged over that order's domains. Perturbation theory here doesn't take that functional with spin, so the electronic permittivity is HSE06's, on the same structure. In our tests HSE06's electronic permittivity was 5% below the measured one in MnO, and 7 to 25% below PBEsol+U's in four oxides."], "by_quantity": ["birefringence: HSE06, on the structure from r²SCAN, of the electrons alone, at long wavelengths; in size", "electronic permittivity: HSE06, on the structure from r²SCAN", "refractive index: HSE06, on the structure from r²SCAN, of the electrons alone, at long wavelengths"], "in_general": "Perturbation theory gives the electronic permittivity and, except in most magnets, the Born charges. Where it can't take the ground state's functional, another stands in. Harmonic vibrations give the ions' part. Against measurements, r²SCAN's electronic permittivity was typically 5% off (HSE06's 2%), at worst 31% high or 66% low, and the top frequency 3%. Across 120 crystals, r²SCAN's static permittivity was typically 4% off below 20, and 21% above. Our DFT code gives the electrons' response and force constants. A repeat uses VASP. Our own scripts take slopes where runs give only forces or Berry phases, impose symmetry and sum rules, find the modes, and apply Gonze and Lee's formulas."}, "notes": ["Our DFT code calculated the vibrations at Γ and the Born charges in r²SCAN, from the forces and the Berry phases with atoms moved, for the relaxed crystal, in its magnetic order and averaged over that order's domains. Perturbation theory here doesn't take that functional with spin, so the electronic permittivity is HSE06's, on the same structure. In our tests HSE06's electronic permittivity was 5% below the measured one in MnO, and 7 to 25% below PBEsol+U's in four oxides."], "structure": {"cell": {"a": 4.162, "b": 14.416, "c": 5.785}, "sites": [["Ba", "4a", 0, 0.1442, 0], ["Ni", "4a", 0, 0.4112, 0.0358], ["F", "4a", 0, 0.0815, 0.5381], ["F", "4a", 0, 0.3017, 0.2378], ["F", "4a", 0, 0.3308, 0.7654], ["F", "4a", 0, 0.4761, 0.3438]], "relaxed_in": "r²SCAN", "starting_structure": "a measured one from the Crystallography Open Database"}, "values": {"electronic_permittivity": "2.4 (in HSE06, on the structure from r²SCAN)", "static_permittivity": 10.1, "refractive_index": "1.548 (in HSE06, on the structure from r²SCAN)", "birefringence": "0.04 (in HSE06, on the structure from r²SCAN)", "lowest_optical_vibration_at_Γ_in_cm⁻¹": "52 (in r²SCAN)", "highest_vibration_at_Γ_without_the_longitudinal_shift_in_cm⁻¹": "508 (in r²SCAN)", "highest_vibration_at_Γ_with_the_longitudinal_shift_in_cm⁻¹": 529}, "notes_on_the_results": {"notes": ["Electronic permittivity ε∞, with the ions held: 2.45 along a, 2.33 along b and 2.41 along c, with a mean of 2.40. Well below the gap and above the vibrations, the mean gives a refractive index of 1.548, and the birefringence is 0.040.", "Born charges in e, as means over directions: Ba +2.68 (principal values +2.37, +2.81 and +2.86), Ni +2.09, F1 −1.19 (principal values −1.79, −1.02 and −0.75), F2 −1.23 (principal values −1.41, −1.19 and −1.09), F3 −1.22 (principal values −1.46, −1.21 and −0.99), F4 −1.14 (principal values −1.62, −0.90 and −0.89). For a shift and a field along c they are +2.71, +2.18, −1.00, −1.19, −1.41 and −1.29.", "Static permittivity, with the ions free and the cell held: 7.79 along a, 14.3 along b and 8.10 along c, with a mean of 10.1. Of the 7.68 that the ions add to the mean, 2.87 comes from the vibration at 52 cm⁻¹ (kinetic energy 61% Ba, 29% F and 10% Ni) and 1.07 from that at 232 cm⁻¹ (69% F and 27% Ni). The polar vibrations' mean frequency, weighted by what each adds and taken over inverse squares, is 77 cm⁻¹.", "Optical vibrations at Γ, without the longitudinal shift, run from 52 to 508 cm⁻¹, and number 33. The lowest one's kinetic energy is 61% Ba, 29% F and 10% Ni, and the highest one's 95% F. With the field that a long polar wave brings, the highest frequency in any direction is 529 cm⁻¹, and that vibration's kinetic energy is 82% F and 18% Ni.", "For comparison, the crystal was relaxed again and calculated wholly in PBEsol, with a U of 6.2 eV on Ni. Its volume there is 0.2% larger. That gives a mean electronic permittivity of 2.60 and a static one of 11.4, with the lowest vibration at 47 cm⁻¹."]}, "run_times": {"this_calculation": ["Our DFT code, r²SCAN finite-difference Γ-point phonons with their ground state (24 atoms, 24 k-points, spin-polarised): 52 min on 16 vCPUs (Intel Xeon).", "Our DFT code, r²SCAN single point with Berry-phase polarisation, 37 runs (24 atoms, 36 k-points, spin-polarised): 41 s to 3.0 min each on 16 vCPUs, summing to 65 min.", "Our DFT code, HSE06 single point (24 atoms, 8 k-points, spin-polarised): 39 s on 16 vCPUs (AMD EPYC).", "Our DFT code, HSE06 DFPT permittivity and Born charges with their ground state (24 atoms, 8 k-points, spin-polarised): 18 min on 16 vCPUs (Intel Xeon).", "Our DFT code, PBEsol+U single point (24 atoms, 24 k-points, spin-polarised): 45 s on 4 vCPUs (Intel Xeon).", "Our DFT code, PBEsol+U single point (24 atoms, 120 k-points, spin-polarised): 28 s on 16 vCPUs (AMD EPYC).", "Our DFT code, PBEsol+U relaxation (24 atoms, 24 k-points, spin-polarised, 6 steps): 12 s on 16 vCPUs (AMD EPYC).", "Our DFT code, PBEsol+U single point with band energies, 2 runs (24 atoms, 120 k-points, spin-polarised): 36 s (bands at 21 k-points) and 92 s (bands at 84 k-points) on 16 vCPUs (Intel Xeon).", "Our DFT code, PBEsol+U DFPT Γ-point phonons, permittivity and Born charges with their ground state (24 atoms, 24 k-points, spin-polarised): 65 min on 16 vCPUs (Intel Xeon).", "Together these used 54 vCPU-hours."]}}